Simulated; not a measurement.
{"formula": "SmTe", "space_group": "Fm-3m", "property": "the thermal expansion, the Grüneisen parameter, and the volume and bulk modulus when warm", "method": {"name": "quasi-harmonic phonons, starting from the crystal as relaxed in r²SCAN+rVV10", "program": "The DFT code; the learned potential PET-OMat; the learned potential PET-MAD", "settings": {"functional": "PBEsol", "axes": false}, "run_in": "PBEsol", "in_general": "Phonons at a few wavevectors are calculated with the crystal pulled and pushed, after relaxing it in the chosen functional. Grüneisen's relation gives the expansion, at the volume of 0 K. Further anharmonicity and magnetic disorder are left out. For 50 simple crystals at 300 K, PBEsol and r²SCAN were typically 5–10% off measurement, and one time in ten a quarter off (Adachi, 2009; Corruccini and Gniewek, 1961; others). The DFT code gives the forces and stresses. Our own scripts take the compliance and the phonons by finite differences, and sum over the modes. Learned potentials, on structures that they relaxed, usually guide the choice of wavevectors and swelling.", "caveats": ["Our PAW files hold the 4f electrons of Sm in the core, as those of a trivalent ion, so its 4f moments and levels are left out unless a method treats that shell by name. The crystal may really hold Sm²⁺, and values for the trivalent ion would then be far off through no fault of the functionals."]}, "structure": {"cell": {"a": 6.241}, "sites": [["Sm", "4a", 0, 0, 0], ["Te", "4b", 0.5, 0.5, 0.5]], "relaxed_in": "r²SCAN+rVV10", "starting_structure": "a measured one from the Crystallography Open Database"}, "values": {"mean_linear_thermal_expansion_at_300_K_by_PBEsol_in_10⁻⁶/K": null, "mean_linear_thermal_expansion_from_300_to_1000_K_by_PBEsol_in_10⁻⁶/K": null, "mean_Grüneisen_parameter_at_300_K_by_PBEsol": null, "thermal_pressure_coefficient_at_300_K_by_PBEsol_in_MPa/K": null, "Reuss_bulk_modulus_at_300_K_by_PBEsol_in_GPa": null, "heat_capacity_at_constant_pressure_at_300_K_by_PBEsol_in_J/(K·mol_of_atoms)": null, "volume_at_300_K_with_vibrations_by_PBEsol_in_Å³_per_atom": null, "mean_linear_thermal_expansion_at_300_K_in_the_full_quasi-harmonic_approximation_by_PBEsol_in_10⁻⁶/K": null, "share_of_the_positive_part_of_the_expansion_at_300_K_that_modes_with_a_negative_Grüneisen_parameter_cancel_by_PBEsol_in_%": null}, "notes_on_the_results": {"notes": ["Thermal expansion, quasi-harmonic to first order, in the DFT code with PBEsol, after relaxing the crystal again in that method, to 29.56 Å³ per atom. The expansion isn't settled, since at the volume that the crystal has at rest there is an imaginary mode of 11i cm⁻¹ at X, which has 64% of its kinetic energy on Sm. The energy's curvature along it is −0.063 eV/Å², which here the atoms' finite shifts or the k-points could feign, so whether the crystal is unstable isn't known."]}, "run_times": {"this_calculation": ["PBEsol single point, 39 runs: from 1 s (2 atoms, 5×5×5 k-mesh) to 64 s (12 atoms, 96 k-points) on 4 vCPUs (AMD EPYC), summing to 17 min.", "PBEsol relaxation, 2 runs (2 atoms): 5 s (15×15×15 k-mesh, 2 steps) and 9 s (12×12×12 k-mesh, 5 steps) on 4 vCPUs (AMD EPYC).", "The learned potential PET-OMat, relaxation, and quasi-harmonic phonons in supercells (2-atom unit cell): 25 s on 4 vCPUs (AMD EPYC).", "The learned potential PET-OMat, search for soft phonons and shears in small supercells, with nothing relaxed (2-atom unit cell, 11 irreducible q-points): 15 s on 4 vCPUs (AMD EPYC).", "The learned potential PET-MAD, search for soft phonons and shears in small supercells, with nothing relaxed (2-atom unit cell, 11 irreducible q-points): 15 s on 4 vCPUs (AMD EPYC).", "Together these used 74 vCPU-minutes."]}}